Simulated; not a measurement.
{"formula": "La2O2(O2)", "space_group": "C2/m", "property": "lattice thermal conductivity", "of": {"temperature_K": 600}, "method": {"name": "the phonons' Boltzmann equation with three-phonon, four-phonon and isotope scattering, and wave-like tunnelling between branches, on forces from r²SCAN", "program": "The DFT code, phono3py 4.13 and FourPhonon 1.3, with our own scripts for the force constants", "known_error": "In our tests near 300 K, some in PBEsol, crystals that were too anharmonic for this method or had imaginary modes came out at 0.3 to 4 times the measured value."}, "notes": ["Wavevectors q are in the reciprocal axes of the conventional cell.", "The remaining notes are on the crystal's structure and ground state.", "The gap in r²SCAN is typically 20 to 30% too narrow, by our tests."], "caution": "Some of these results are doubtful; see the notes after them.", "structure": {"cell": {"a": 6.339, "b": 4.373, "c": 6.587, "beta": 93.94}, "sites": [["La", "4i", 0.1978, 0, 0.7335], ["O", "4g", 0, 0.3312, 0], ["O", "4i", 0.1787, 0, 0.3673]], "relaxed_in": "r²SCAN", "starting_structure": "a calculated one from the Alexandria database"}, "values": {"conductivity_W_per_m_K": null}, "ground_state": {"method": "r²SCAN", "program": "dft", "energy_above_hull_meV_per_atom": 37, "magnetic_order": "none"}, "notes_on_the_results": {"notes": ["The conductivity isn't settled, since the calculation gives its phonons a mean width of 13.1% of their frequencies, which is too wide for the method, whose limit is 8%. That width may be the method's error, since the crystal has stiff bonds, with phonons up to 905 cm⁻¹, and where such bonds swing, as in a molecular ion, this method can overstate four-phonon scattering. Without four-phonon scattering, whose calculated rates are unsure once they are so high, the mean width would be 4.0%. The fitted force constants give no imaginary phonon.", "The solution itself came to 3.43 W/(m K), as a mean over directions. That and the figures below may be far off, and count as no values. In our tests, crystals that were too anharmonic mostly came out at 0.4 to 0.9 times their measured conductivities, but CuI at 4 times. The force constants were fitted to the forces in 244 randomly displaced supercells, with Born charges found by perturbation theory with r²SCAN.", "By direction, the solution came to 3.49 W/(m K) along a, 3.82 along b and 2.94 along c, and its principal values are 2.82, 3.65 and 3.82. The lowest lies 22° from c.", "The heat capacity is 2.59 MJ/(m³ K). In displacements as large as classical thermal motion's, the cubic forces are 24% of the harmonic ones. The strongest bonds set that figure, which says little of a loosely held atom. Over all the modes, most of which carry little heat, the phonons' widths are on average 13.1% of their frequencies, and would be 4.0% without four-phonon scattering. Four-phonon collisions make 10% of the scattering of those that carry the heat.", "Half of the heat is carried by phonons below 76 cm⁻¹, and nine tenths below 176, in a spectrum that reaches 905 and whose widest gap runs from 535 to 904. Half is carried by free paths of over 8.4 nm, in modes that hold 2.2% of the heat capacity. Half is carried by phonons that are faster than 2.7 km/s, and half by those that live longer than 3.2 ps. These medians follow whichever modes still carry the heat, so more scattering can raise them.", "By frequency, in steps of 50 cm⁻¹ from zero, the shares of the heat are 30, 36, 20, 6, 1 and 1%, with 5% above 300. By branch, counted from the lowest at each wavevector, the first 6 carry 28, 23, 25, 9, 6 and 3%, and the other 12 together 8%.", "These are the 8 modes with the largest shares of the heat on this mesh of 2,106 wavevectors, each with its number of equivalent wavevectors, its frequency, speed and lifetime, and their joint share: branch 3 at q = (0, 1/13, 0), ×2, 33 cm⁻¹, 5.5 km/s, 25 ps, 2.0%; branch 3 at q = (0, 0, 1/9), ×2, 33 cm⁻¹, 5.9 km/s, 23 ps, 2.0%; branch 3 at q = (1/9, 1/13, 0), ×4, 47 cm⁻¹, 5.6 km/s, 11 ps, 1.6%; branch 1 at q = (0, 1/13, 0), ×2, 17 cm⁻¹, 2.9 km/s, 57 ps, 1.3%; branch 3 at q = (0, 1/13, 1/9), ×4, 49 cm⁻¹, 5.9 km/s, 8.1 ps, 1.3%; branch 2 at q = (1/9, 0, 0), ×2, 18 cm⁻¹, 3.0 km/s, 44 ps, 1.1%; branch 3 at q = (1/9, 0, 0), ×2, 29 cm⁻¹, 5.2 km/s, 15 ps, 1.1%; branch 2 at q = (0, 1/13, 0), ×2, 21 cm⁻¹, 3.5 km/s, 30 ps, 1.0%. The modes nearest Γ also stand for the longer waves that the mesh misses, so their shares, and those of the lowest frequencies, depend on the mesh.", "It would be 12% higher without four-phonon scattering, the same with one isotope of each element, and 1% lower by relaxation times, which treat every collision as resisting the flow. Tunnelling between modes gives 11% of it, or 0.38 W/(m K), which is left out of the shares of the heat above. Our own correction for the longest sound waves, which phono3py's mesh samples poorly, gives 8% of the conductivity. In grains of 100 nm, whose walls scatter every phonon, it is 2.90 W/(m K), or 85% as much. That includes 0.38 W/(m K) of tunnelling, which was calculated again with the walls' scattering added to the modes' widths. Of the heat in those grains, tunnelling aside, half is carried below 86 cm⁻¹ and nine tenths below 190, and the lowest three branches carry 71%. With tunnelling, the conductivity within such a grain is 3.03 W/(m K) along a, 3.21 along b and 2.43 along c. Tunnelling isn't calculated again for the mean values without four-phonon scattering and with one isotope of each element, but is held at 0.38 W/(m K).", "By the fitted force constants, the lowest optical mode at Γ is 106 cm⁻¹, moving the atoms mostly along a, with 99% of its kinetic energy on La; and the lowest mode of the waves that double the cell, at q = (0, 0, 1/2), is 69 cm⁻¹, moving the atoms mostly along a, with 91% of its kinetic energy on La. A mode can be low because its atoms are heavy, so these shares needn't show which atom is held most loosely.", "At 600 K its phonons are strongly damped. Heat then also shifts their frequencies, which is left out, and can change the value by a third or more. The widths and the four-phonon share may be too high, and the conductivity too low, since the crystal has stiff bonds, with phonons up to 905 cm⁻¹, and where such bonds swing, as in a molecular ion, this method can overstate four-phonon scattering.", "A separate calculation of its harmonic spectrum, by frozen waves, found no imaginary mode at its own wavevectors.", "The remaining notes are on the crystal's structure and ground state.", "The crystal lies 37 meV per atom above another structure of this formula, one built by analogy with a form of NdO₂, in space group C2/m too but with its atoms arranged differently."]}, "run_times": {"this_property": ["Drawing of randomly displaced supercells: 1 s on 4 vCPUs (AMD EPYC).", "r²SCAN single point, 248 runs: from 6 s (18 atoms, 2×2×2 k-mesh) to 22 s (30 atoms, 8 k-points) on 4 vCPUs (AMD EPYC), summing to 55 min.", "r²SCAN DFPT permittivity and Born charges with their ground state (6 atoms, 108 k-points, further k-points of its own for the field's response): 7 s on 16 vCPUs (AMD EPYC).", "phono3py and FourPhonon, phonon Boltzmann transport with three-phonon scattering and randomly sampled four-phonon processes, after a fit of force constants to given forces (6 atoms, 2,106 three-phonon q-points): 8.0 min on 16 vCPUs (AMD EPYC).", "Together these used 5.8 vCPU-hours."]}}